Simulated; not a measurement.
{"formula": "MgZrHg2", "space_group": "P4/mmm", "property": "relaxed structure and formation energy", "method": {"name": "r²SCAN", "program": "our DFT code", "known_error": "On alloys and other crystals with few anions or none in our tests, it missed measured formation enthalpies by 0.05 eV per atom and volumes by 1.5% on average. Its competing phases and elements may have used any of our builds. Put on one zero, their energies agreed within 0.13 meV per atom in nine of ten, but about one magnetic run in fifty ended in another state."}, "notes": ["A learned potential took the relaxation's first steps, and DFT finished it. No distortion of lower symmetry was looked for, except any that an order of spins or orbitals brings, so the crystal may be unstable against one.", "The values with spin–orbit coupling rest on a further run, with no atom moved. All the others leave it out. In our tests on six compounds, our DFT code and VASP differed by 0.01 eV per atom on average in the coupling's effect on the formation energy.", "The hull is built from a list of measured and predicted phases of these elements, in the same method. Most of those were relaxed by a learned potential and then loosely by DFT, which in a few left the potential's cell as it was.", "In our tests the cohesive energies of 22 transition metals missed by 0.4 eV per atom on average, and a compound carries its elements' errors in proportion.", "The states at the Fermi level are averaged over about 0.1 eV.", "Our list of phases has no other structure of this formula, so none was compared."], "structure": {"cell": {"a": 3.278, "c": 7.68}, "sites": [["Mg", "1a", 0, 0, 0], ["Zr", "1b", 0, 0, 0.5], ["Hg", "2h", 0.5, 0.5, 0.2401]], "relaxed_in": "r²SCAN", "before_relaxation": {"source": "a calculated one from the Alexandria database", "space_group": "P4/mmm", "cell": {"a": 3.263, "c": 7.946}, "sites": [["Mg", "1a", 0, 0, 0], ["Zr", "1b", 0, 0, 0.5], ["Hg", "2h", 0.5, 0.5, 0.2419]]}}, "values": {"formation_energy_eV_per_atom": -0.254, "energy_above_hull_meV_per_atom": 0, "cohesive_energy_eV_per_atom": 2.34, "band_gap_eV": 0.0, "states_at_fermi_level_per_eV_per_atom": 0.53, "unenhanced_sommerfeld_coefficient_mJ_per_K2_per_mol_of_atoms": 1.25, "density_g_per_cm3": 10.4, "volume_Å3_per_atom": 20.63, "magnetic_order": "none", "formation_energy_with_spin_orbit_eV_per_atom": -0.317, "band_gap_with_spin_orbit_eV": 0.0, "states_at_fermi_level_with_spin_orbit_per_eV_per_atom": 0.53, "dimensions_of_bonding": 3, "is_polar": false, "nearest_neighbours_Å": {"Mg–Hg": 2.96, "Zr–Hg": 3.06}, "neighbours": {"Mg": "8 Hg at 2.96 Å and 4 Mg at 3.28 Å [cuboctahedron]", "Zr": "8 Hg at 3.06 Å and 4 Zr at 3.28 Å [cuboctahedron]", "Hg": "4 Mg at 2.96 Å, 4 Zr at 3.06 Å and 4 Hg at 3.28 Å"}, "shortest_distances_of_other_pairs_Å": {"Mg–Zr": 3.84}, "lowest_mixture_of_other_formulas": [{"formula": "Mg3ZrHg4", "space_group": "P4/mmm", "share_of_atoms": 0.667, "formation_energy_eV_per_atom": -0.247, "structure_is_by_analogy": true}, {"formula": "ZrHg", "space_group": "P4/mmm", "share_of_atoms": 0.333, "formation_energy_eV_per_atom": -0.245, "structure_is_from": "the Materials Project"}], "energy_above_that_mixture_meV_per_atom": -7}, "notes_on_the_results": {"notes": ["The formation energy is relative to hcp Mg, ω-Zr (lower in r²SCAN than its usual form) and solid Hg.", "The relaxed crystal is itself among the listed phases, one from Alexandria.", "No lower state came from starting with parallel or opposed spins. The first, coarse run had moments, which died in the relaxation."]}, "run_times": {"relaxation_and_ground_state": ["The learned potential PET-MAD, first guess at the structure, which DFT may not use (4 atoms): 8 s on 4 vCPUs (AMD EPYC).", "Our DFT code, r²SCAN single point, 11 runs: from 3 s (4 atoms, 486 k-points, light settings) to 35 s (8 atoms, 256 k-points, spin-polarised, light settings) on 4 vCPUs, summing to 92 s.", "Our DFT code, r²SCAN relaxation, 2 runs (4 atoms, 432 k-points, spin-polarised, 5 steps): 9 s each on 4 vCPUs (AMD EPYC).", "Our DFT code, r²SCAN relaxation (4 atoms, 2,352 k-points, 7 steps): 36 s on 16 vCPUs (Intel Xeon).", "Our DFT code, r²SCAN single point with band energies (4 atoms, 576 k-points, bands at 228 k-points): 25 s on 4 vCPUs (Intel Xeon).", "Our DFT code, r²SCAN single point with density of states (4 atoms, 2,000 k-points): 30 s on 4 vCPUs (Intel Xeon).", "Our DFT code, r²SCAN+SOC single point with density of states (4 atoms, 2,000 k-points): 22 s on 16 vCPUs (Intel Xeon).", "Together these used 27 vCPU-minutes."]}}